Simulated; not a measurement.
{"fragment": "Ir(acac)(CO)2", "formula": "IrC7H7O4", "covered_by": "CH3*, 10 in the cell, or 6.2 a nm²", "abbreviations": {"acac": "acetylacetonate, C5H7O2"}, "face": "Ir(111)", "about": "Part of a network of reactions for the thermal atomic layer deposition of Ir on itself. The slab was cut from the crystal at rev-vdW-DF2's lattice (a = 3.859 Å), and is 11.1 Å thick, with its lowest 67% of atoms held. In rev-vdW-DF2's tests of this slab with Cl, CO and an adatom, a finer k-mesh than the energies' moved an energy of adsorption by up to 0.02 eV (1.0%), a wider cell (where the site was the same) by 0.05 eV (2.3%), and more held layers by 0.06 eV (2.9%), where the percentages are of those energies' mean size.", "method": "Plane-wave PAW DFT in our DFT code. rev-vdW-DF2 made the structures and vibrations, from starts that learned potentials proposed, and r²SCAN+rVV10, optB88-vdW and RPBE are single points on those structures. optB88-vdW is close kin to rev-vdW-DF2, so their agreement shows little. RPBE has no dispersion, so it binds large fragments too weakly, to the slab and to each other. A star marks what is adsorbed. Energies are electronic, with no zero-point energy unless they say so. PET-MAD ran with D3 dispersion. The slab is Ir150, with its lowest 100 atoms held, in a cell of 1.61 nm² by 30 Å, with a dipole correction. Its k-mesh is 2×2 shifted for structures and 3×3 shifted for energies, which are extrapolated from a Gaussian smearing of 0.2 eV. Each energy had a search for lower electronic states. rev-vdW-DF2's also tested for a magnet, and the other methods have spin only where it found one. In a bond or a structure the slab's atoms are marked (s) and the layer's (l), and z is from the slab's highest atom under the layer alone. Atoms count as bonded within 1.22 times the sum of their covalent radii plus 0.1 Å, and hollows of different stacking aren't told apart. Wavenumbers are with the slab held still, so by the reduced mass the stretch of a bond to one of its atoms is too low, by up to about half where that atom is much the lighter. The layer is held still too, so the stretch of a heavy atom's bond to one of its light atoms can be several times too low. The layer's copies are spectators, and whatever the equation names is added to them. Every structure has that same count, which stay whole on the slab but are arranged anew, and its energy is taken against the layer alone, as its own search arranged it, which needn't be the lowest way. What is added can squeeze the spectators into the rest of a small cell, which can cost more than on a wide face at this coverage. Only a metal atom that is added, bare or in a complex, may bond to spectators, and not if one of its ligands is their like. Any other bond to one counts as another species, and so as another step. Whether such a layer would form, or last at a process's temperature, isn't tested here.", "the_layer_alone_in_rev-vdW-DF2": {"copies_by_their_bonds": {"C to 1 Ir": 10}}, "known_errors": ["Against 9 binding energies of H, O and small molecules on Ru, Rh and Ir, derived from measurements, the mean absolute error was 0.33 eV (29% of the mean size) in rev-vdW-DF2, 0.49 (43%) in r²SCAN+rVV10, 0.33 (29%) in optB88-vdW and 0.29 (25%) in RPBE. In rev-vdW-DF2, all of them were too strong. RPBE's error is mostly that of NH₃ and two alkanes, which it binds too weakly or not at all. In rev-vdW-DF2, 7 differences between them of over 0.2 eV (0.61 on average) were 25% off, and 100% had the right sign. So rev-vdW-DF2 missed our pass mark (0.2 eV and 25%, with differences under 50% off and 85% right in sign). Trends between faces are barely tested. No measured case had a halogen, a precursor or a large ligand, or was on Mo or a compound.", "In all 26 whole reactions that were checked against tabulated enthalpies (of metal halides, carbonyls and RuO₄), all four methods put the way from the gaseous precursor to the film too far uphill, by a mean 1.6 to 1.9 eV a molecule (47% to 57% of the mean size). Their spread doesn't show this error, and how it's shared among the steps is unknown.", "That check is of clean faces. Among spectators only two values were checked, water's binding among O on Ru and CO's barrier to burning among O on Rh (with 0.44 of a layer, against the measured 0.5), and the mean absolute error was 0.18 eV (20% of the mean size) in rev-vdW-DF2, 0.33 (37%) in r²SCAN+rVV10, 0.18 (21%) in optB88-vdW and 0.27 (30%) in RPBE. These are too few for a pass.", "A lower arrangement may exist. A fragment that is no step's reactant has seldom had such a start.", "Of 161 random states and tops on covered faces, a search twice as long from another seed found one lower by over 0.1 eV for 29 (18%), by 1.12 eV at most, and only a higher one for 25. It found one for 1 of the 2 that had none.", "In 14 random cases with no spin in the narrower cells, VASP's r²SCAN+rVV10 gave the saddles' heights over their two ends within 0.008 eV of this program's on average (1.0% of their mean size), and 0.04 eV at worst."], "search": "The learned potential PET-MAD relaxed 56 starts, and then 32 changes to the lowest. The starts brought the free molecule down onto the layer or into a hole in it, or took its poses from the clean face, so a lower form may lie behind a barrier. Another learned potential relaxed the lowest again. DFT relaxed 5 of the proposed structures.", "reaction": "Ir(acac)(CO)2(g) → Ir(acac)(CO)2*", "its_energy_eV": {"covered": {"rev-vdW-DF2": -1.7, "r²SCAN+rVV10": -2.36, "optB88-vdW": -1.68, "RPBE": 1.13, "range": "3.49 eV, 203% of their mean size (0.68 eV without RPBE)", "signs": "differ, but only by RPBE's"}, "clean": {"rev-vdW-DF2": -2.99, "r²SCAN+rVV10": -3.57, "optB88-vdW": -3.0, "RPBE": -0.96}}, "rise_from_the_clean_face_eV": {"rev-vdW-DF2": 1.28, "r²SCAN+rVV10": 1.21, "optB88-vdW": 1.31, "RPBE": 2.1, "range": "0.89 eV, 60% of their mean size (0.10 eV without RPBE)", "signs": "agree"}, "entrance": {"about": "A rough estimate of what it costs to get through the layer. PET-MAD pressed the molecule through the layer onto the slab and lifted it off in several ways, and DFT relaxed only the highest point of the lowest one or two, with the height of its centre held and springs that keep its bonds from stretching far, which can raise it. A point whose layer then moved by over 0.8 Å is passed over, so the easiest way in may be lower. It lay 2.0 Å from the slab. That is no saddle, it includes any rearranging of the layer, and the factor has no entropy. In rev-vdW-DF2 it takes 3.2 eV/Å to hold it there, so it's on a steep slope, and the top lies elsewhere.", "above_the_free_molecule_eV": {"rev-vdW-DF2": 0.15, "r²SCAN+rVV10": 0.01, "optB88-vdW": -0.18, "RPBE": 2.26, "range": "2.44 eV, 375% of their mean size (0.33 eV without RPBE)", "signs": "differ"}, "°C": [200, 300, 400], "log10_Boltzmann_factor": {"rev-vdW-DF2": [-1.6, -1.3, -1.1], "r²SCAN+rVV10": [-0.1, -0.1, -0.1], "optB88-vdW": [0.0, 0.0, 0.0], "RPBE": [-24.1, -19.9, -16.9], "range": [24.1, 19.9, 16.9], "range_without_RPBE": [1.6, 1.3, 1.1]}}, "in_rev-vdW-DF2": {"bonded": "Ir to 3 Ir; C to 1 Ir (×2)", "bonded_on_the_clean_face": "Ir to 3 Ir; C to 1 Ir (×2)", "bonds_to_the_slab_Å": {"Ir1–Ir(s)": [2.6, 2.69, 2.78], "C16–Ir(s)": [1.94], "C18–Ir(s)": [1.94]}, "own_bonds_Å": {"C2–C6": 1.5, "Ir1–O7": 2.05, "C6–O7": 1.29, "C6–C8": 1.4, "C8–C10": 1.4, "C10–C11": 1.5, "Ir1–O15": 2.06, "C10–O15": 1.29, "Ir1–C16": 2.04, "C16–O17": 1.19, "Ir1–C18": 2.04, "C18–O19": 1.19}, "bader_charge_e": -0.27, "bader_charges_e": {"Ir1": 0.73, "C2": 0.02, "C6": 0.72, "O7": -1.07, "C8": -0.03, "C10": 0.74, "C11": 0.02, "O15": -1.07, "C16": 0.81, "O17": -1.08, "C18": 0.81, "O19": -1.09}, "work_function_eV": {"the_layer_alone": 4.96, "with_it": 4.35}, "wavenumbers_cm-1": "51 62 68 85 92 103 116 122 142 148 166 174 194 231 234 260 264 279 414 430 437 445 461 497 515 530 550 594 641 674 779 930 938 1001 1011 1015 1017 1183 1263 1347 1348 1364 1410 1418 1427 1434 1515 1527 1769 1791 2946 2950 3007 3013 3054 3055 3115", "to_the_nearest_spectators_Å": ["H3–H(l) 2.27", "O17–H(l) 2.29", "O17–H(l) 2.30"], "structure_Å": "Ir1 0.00 0.00 2.14; C2 0.08 3.07 5.21; H3 -0.23 3.97 4.66; H4 -0.33 3.11 6.23; H5 1.18 3.06 5.24; C6 -0.41 1.85 4.47; O7 0.19 1.65 3.35; C8 -1.44 1.07 5.00; H9 -1.84 1.36 5.96; C10 -2.03 -0.03 4.36; C11 -3.23 -0.69 4.99; H12 -4.14 -0.31 4.50; H13 -3.29 -0.47 6.06; H14 -3.19 -1.78 4.82; O15 -1.66 -0.55 3.24; C16 0.38 -2.00 2.12; O17 0.60 -2.57 3.14; C18 2.02 0.18 1.97; O19 2.81 0.04 2.85; Ir(s) -1.14 0.47 -0.14; Ir(s) 0.21 -1.96 0.18; Ir(s) 1.66 0.50 0.08; H(l) -0.72 4.62 2.55; H(l) 1.21 -4.69 2.57; H(l) -0.69 -4.40 2.61"}, "run_times": ["a search for a fragment's layers with the learned potential PET-MAD (250 atoms): 11,348 s on 16 vCPUs (AMD EPYC).", "anneals by molecular dynamics, and relaxations with a learned potential, and not DFT (190 atoms): 142 s on one shared H100.", "relaxations with a learned potential, and not DFT, 2 runs (190 to 209 atoms): 2 to 3 s each on one shared H100.", "rev-vdW-DF2 relaxation of a slab in our DFT code, 9 runs (190 to 209 atoms): 348 to 1,249 s each on 16 vCPUs (AMD EPYC, Intel Xeon).", "a run of our DFT code that needed more memory, 3 runs (190 atoms): 307 to 576 s each on 16 vCPUs (AMD EPYC).", "rev-vdW-DF2 single point on a slab in our DFT code, with a search for lower electronic states, 5 runs (190 to 209 atoms): 957 to 1,786 s each on 32 vCPUs (AMD EPYC, Intel Xeon).", "a search for a fragment's poses with the learned potential PET-MAD (169 atoms): 3,458 s on 16 vCPUs (AMD EPYC).", "a search for a fragment's poses among spectators with the learned potential PET-MAD (209 atoms): 2,350 s on 16 vCPUs (Intel Xeon).", "r²SCAN+rVV10 single point on a slab in our DFT code, with a search for lower electronic states, 2 runs (190 atoms): 597 to 1,022 s each on 16 vCPUs (AMD EPYC).", "optB88-vdW single point on a slab in our DFT code, with a search for lower electronic states, 2 runs (190 atoms): 299 to 308 s each on 16 vCPUs (AMD EPYC, Intel Xeon).", "RPBE single point on a slab in our DFT code, with a search for lower electronic states, 2 runs (190 atoms): 218 to 276 s each on 16 vCPUs (AMD EPYC).", "rev-vdW-DF2 single point on a slab in our DFT code, with a search for lower electronic states, 2 runs (190 atoms): 106 to 237 s each on 16 vCPUs (Intel Xeon).", "rev-vdW-DF2 force constants of an adsorbate by finite differences in our DFT code, 4 runs (209 atoms): 1,938 to 5,927 s each on 16 vCPUs (Intel Xeon).", "r²SCAN+rVV10 single point on a slab in our DFT code, with a search for lower electronic states, 2 runs (209 atoms): 496 to 618 s each on 32 vCPUs (AMD EPYC, Intel Xeon).", "optB88-vdW single point on a slab in our DFT code, with a search for lower electronic states, 2 runs (209 atoms): 190 to 309 s each on 32 vCPUs (AMD EPYC).", "RPBE single point on a slab in our DFT code, with a search for lower electronic states, 2 runs (209 atoms): 126 to 224 s each on 32 vCPUs (AMD EPYC).", "rev-vdW-DF2 relaxation with a molecule's height held in our DFT code, with the learned potential PET-MAD choosing the steps, 2 runs (209 atoms): 839 to 1,109 s each on 16 vCPUs (AMD EPYC, Intel Xeon)."]}